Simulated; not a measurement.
{"formula": "Pb2(VO)3(SeO3)5", "space_group": "Pnma", "property": "a calculation that gave no result", "of": "relaxed structure and ground state", "method": {"name": "rev-vdW-DF2", "program": "VASP 6.6.1", "in_general": "The crystal is relaxed with density functional theory in VASP, a plane-wave PAW code, using rev-vdW-DF2, a nonlocal van der Waals functional, with spin. DFT starts from a learned potential's guess (PET-MAD or PET-OMat) where that lies near the starting structure, and from the starting structure too where the guess goes far. A few collinear magnetic orders are tried wherever a moment survives, and the relaxation keeps the starting symmetry unless such an order lowers it. All this is at 0 K, for perfectly ordered crystals, without zero-point energy, spin–orbit coupling or a Hubbard U. VASP gives the energies, forces and stresses, and our own optimiser moves the atoms and the cell, with the stress corrected for the finite cutoff."}, "notes": ["Its times may leave out other runs that it had begun."], "structure": {"relaxed_in": null, "starting_structure": "a measured one from the Crystallography Open Database", "before_relaxation": {"space_group": "Pnma", "cell": {"a": 17.013, "b": 10.71, "c": 9.059}, "sites": [["Pb", "4c", 0.1918, 0.25, 0.1327], ["Pb", "4c", 0.2823, 0.25, 0.644], ["V", "4c", 0.4787, 0.25, 0.5202], ["V", "8d", 0.1573, 0.5075, 0.4729], ["Se", "4c", 0.0622, 0.25, 0.6052], ["Se", "8d", 0.0455, 0.0188, 0.1835], ["Se", "8d", 0.1869, 0.519, 0.8268], ["O", "4c", 0.0421, 0.25, 0.7823], ["O", "4c", 0.4294, 0.25, 0.3704], ["O", "8d", 0.058, 0.1164, 0.0352], ["O", "8d", 0.0869, 0.605, 0.4687], ["O", "8d", 0.0887, 0.6137, 0.1181], ["O", "8d", 0.1191, 0.0821, 0.2867], ["O", "8d", 0.1292, 0.1309, 0.6037], ["O", "8d", 0.2156, 0.5633, 0.6531], ["O", "8d", 0.2422, 0.6227, 0.9207], ["O", "8d", 0.2488, 0.6019, 0.3646]]}}, "notes_on_the_results": {"notes": ["It was stopped before it finished."]}, "run_times": {"this_calculation": ["The learned potential PET-OMat, first guess at the structure, which DFT may not use (112 atoms): 21 s on 4 vCPUs (AMD EPYC).", "VASP, rev-vdW-DF2 single point, 12 runs (112 atoms): from 25 min (8 k-points, light settings) to 4.0 h (18 k-points, spin-polarised) on 32 vCPUs, summing to 20 h.", "The learned potential PET-OMat, finite-difference Hessian to precondition DFT's relaxation (112 atoms): 40 s on 4 vCPUs (AMD EPYC).", "VASP, rev-vdW-DF2 relaxation (112 atoms, 8 k-points, spin-polarised, 6 steps): 6.5 h on 32 vCPUs (AMD EPYC).", "VASP, rev-vdW-DF2 single point with band energies, unfinished (112 atoms, 18 k-points, spin-polarised): 10 h on 32 vCPUs (AMD EPYC).", "Together these used 1178 vCPU-hours."]}}